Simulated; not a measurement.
{"formula": "CoNi", "space_group": "Pmma", "property": "electric field gradients and quadrupole couplings", "method": {"name": "r²SCAN", "program": "our DFT code", "known_error": "In our tests on 74 crystals, none a known magnet or with a U, 83 quadrupole couplings lay typically 10% from the measured ones, but small ones can be far off, and in four salts with nearly degenerate d orbitals Fe's Mössbauer splittings were mostly 1.6 to 3 times too large."}, "notes": ["The gradients are for atoms at rest. Vzz is the tensor's principal value of largest size. A coupling is the size of eQVzz/h, for the isotope's tabulated quadrupole moment Q (Stone, IAEA, INDC(NDS)-0833, 2021).", "The gradient at Ni is less sure than the known error says. In our repeats of gradients over 0.3 × 10²¹ V/m² that passed our other checks, our DFT code's and VASP's sizes differed by over a quarter at 17 of 48 sites of Ni and 12 of 44 of Ir, against 4% of all others.", "The gradients are those of the magnetic state, whose order, uneven filling of the orbitals or slight distortion can give a site a gradient or an asymmetry that the structure's symmetry forbids. Where it makes a site's atoms differ, the largest is given. An NQR line leaves out the hyperfine field of that order, which would split it.", "The remaining notes are on the crystal's structure and ground state.", "r²SCAN can give a metal moments that are too large, or that the real one lacks, and can choose the wrong order."], "caution": "Some of these results are doubtful; see the notes after them.", "structure": {"cell": {"a": 4.007, "b": 2.437, "c": 4.353}, "sites": [["Co", "2e", 0.25, 0, 0.1585], ["Ni", "2f", 0.25, 0.5, 0.6584]], "relaxed_in": "r²SCAN", "starting_structure": "a calculated one from the Alexandria database"}, "values": {"sites": {"Co": {"Vzz_1e21_V_per_m2": 0.16, "asymmetry": 0.61, "Vzz_axis": "along b (towards a neighbouring Co)", "isotope": "59Co", "quadrupole_coupling_size_MHz": 1.65, "highest_NQR_line_MHz": 0.34}, "Ni": {"Vzz_1e21_V_per_m2": 0.49, "asymmetry": 0.36, "isotope": "61Ni", "quadrupole_coupling_size_MHz": 1.92, "highest_NQR_line_MHz": 0.983}}}, "ground_state": {"method": "r²SCAN", "program": "our DFT code", "energy_above_hull_meV_per_atom": 0, "magnetic_order": "ferromagnetic"}, "notes_on_the_results": {"notes": ["At Co, a coarser mesh of k-points changes the gradient by 7%.", "By Löwdin's projections, Co's d orbitals hold 7.72 electrons, and dxy + dx²−y² − (dxz + dyz)/2 − dz² is 0.00, with z along the axis of Vzz. These counts move charge from anions to cations, so they compare only between sites with like neighbours, and to about 0.03 electron. A positive imbalance makes Vzz more positive, but uneven p orbitals, which aren't counted, often outweigh it.", "At Ni, a coarser mesh of k-points may change the gradient by up to a quarter, or by 0.04 × 10²¹ V/m² where it is small."]}, "run_times": {"this_property": ["Our DFT code, r²SCAN single point with electric field gradients, 2 runs (4 atoms, spin-polarised): 71 s (9,100 k-points) and 2.8 min (23,040 k-points) on 16 vCPUs (AMD EPYC).", "Our DFT code, r²SCAN single point (4 atoms, 4,752 k-points, spin-polarised): 42 s on 16 vCPUs (AMD EPYC).", "Together these used 74 vCPU-minutes."]}}